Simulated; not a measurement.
{"formula": "Y4Bi3", "space_group": "I-43d", "property": "electric field gradients and quadrupole couplings", "method": {"name": "r²SCAN+rVV10", "program": "dft", "known_error": "In our tests on 74 crystals, none a known magnet or with a U, 83 quadrupole couplings lay typically 10% from the measured ones, but small ones can be far off, and in four salts with nearly degenerate d orbitals Fe's Mössbauer splittings were mostly 1.6 to 3 times too large."}, "notes": ["The gradients are for atoms at rest. Vzz is the tensor's principal value of largest size. A coupling is the size of eQVzz/h, for the isotope's tabulated quadrupole moment Q (Stone, IAEA, INDC(NDS)-0833, 2021, and for Bi arXiv:2503.19488). The gradients are calculated with harder PAW data than usual, which can change the gradients at elements other than Bi by about a tenth.", "Spin–orbit coupling is left out, which can move the gradients at and beside Bi. In our tests it moved some heavy elements' by next to nothing, and Bi's in Bi₂Se₃ by over half.", "The gradients are those of the magnetic state, whose order, uneven filling of the orbitals or slight distortion can give a site a gradient or an asymmetry that the structure's symmetry forbids. Where it makes a site's atoms differ, the largest is given. An NQR line leaves out the hyperfine field of that order, which would split it.", "The remaining notes are on the crystal's structure and ground state.", "r²SCAN+rVV10 can give a metal moments that are too large, or that the real one lacks, and can choose the wrong order."], "caution": "Some of these results are doubtful; see the notes after them.", "structure": {"cell": {"a": 9.363}, "sites": [["Y", "16c", 0.074, 0.074, 0.074], ["Bi", "12a", 0.375, 0, 0.25]], "relaxed_in": "r²SCAN+rVV10", "starting_structure": "a calculated one, made by putting other elements into a structure from the Materials Project or the Crystallography Open Database and relaxing it with the learned potential PET-OMat"}, "values": {"sites": {"Y": {"Vzz_1e21_V_per_m2": 0.67, "asymmetry": 0.0}, "Bi": {"Vzz_1e21_V_per_m2": 15.3, "asymmetry": 0.0, "Vzz_axis": "along ⟨100⟩", "isotope": "209Bi", "quadrupole_coupling_size_MHz": 156, "highest_NQR_line_MHz": 26.1}}}, "ground_state": {"method": "r²SCAN+rVV10", "program": "dft", "energy_above_hull_meV_per_atom": 37, "magnetic_order": "ferromagnetic"}, "notes_on_the_results": {"notes": ["Among the atoms of Bi, Vzz lies along 3 different directions.", "By Löwdin's projections, Bi's p orbital along the axis of Vzz holds 1.27 electrons, and the two across it 1.31 each on average. These counts move charge from anions to cations, so they compare only between sites with like neighbours, and to about 0.03 electron. In our tests an imbalance of under 0.2 electron followed the gradient poorly.", "At Y, a coarser mesh of k-points may change the gradient by up to a quarter, or by 0.04 × 10²¹ V/m² where it is small."]}, "run_times": {"this_property": ["r²SCAN+rVV10 single point with electric field gradients, 2 runs (14 atoms, spin-polarised, 800 eV cutoff): 2.2 min (6×6×6 k-mesh) and 3.5 min (8×8×8 k-mesh) on 16 vCPUs (AMD EPYC).", "r²SCAN+rVV10 single point (14 atoms, 6×6×6 k-mesh, spin-polarised): 52 s on 16 vCPUs (AMD EPYC).", "Together these used 1.8 vCPU-hours."]}}